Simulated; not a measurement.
{"series": "Ni(CH2CCH2)(Cp)* → Ni(Cp)* + CH2CCH2* (Cp is cyclopentadienyl, C5H5), on the clean faces of conductors", "what_changes": "the face", "about": "These values are gathered from the members' own records, and the series may have further members that aren't given here. A pair of members is compared in the methods that have both. The methods disagree on it if two put it in opposite orders, each by more than any stated margin, and it's otherwise too close to tell if one is within that margin. Signs are counted likewise. A percentage is null where the mean size is within the margin. Agreement between methods doesn't show that they're right.", "quantities": [{"quantity": "the reaction's energy, in eV", "methods_and_checks": ["Plane-wave PAW DFT. rev-vdW-DF2 made the structures and vibrations, from starts that learned potentials proposed, and r²SCAN+rVV10, optB88-vdW and RPBE are single points on those structures. optB88-vdW is close kin to rev-vdW-DF2, so their agreement shows little, and RPBE has no dispersion, so it binds large fragments too weakly. A star marks what is adsorbed. Each fragment is alone in its cell on a clean face, where a film that grows is crowded and rough. Energies are electronic, with no zero-point energy unless they say so. Against 9 binding energies of H, O and small molecules on Ru, Rh and Ir, derived from measurements, the mean absolute error was 0.33 eV (29% of the mean size) in rev-vdW-DF2, 0.49 (43%) in r²SCAN+rVV10, 0.33 (29%) in optB88-vdW and 0.29 (25%) in RPBE. In rev-vdW-DF2, all of them were too strong. RPBE's error is mostly that of NH₃ and two alkanes, which it binds too weakly or not at all. In rev-vdW-DF2, 7 differences between them of over 0.2 eV (0.61 on average) were 25% off, and 100% had the right sign. So rev-vdW-DF2 missed our pass mark (0.2 eV and 25%, with differences under 50% off and 85% right in sign). Trends between faces are barely tested. No measured case had a halogen, a precursor or a large ligand, or was on Mo or a compound. In all 26 whole reactions that were checked against tabulated enthalpies (of metal halides, carbonyls and RuO₄), all four methods put the way from the gaseous precursor to the film too far uphill, by a mean 1.6 to 1.9 eV a molecule (47% to 57% of the mean size). Their spread doesn't show this error, and how it's shared among the steps is unknown."], "members": [{"member": "NiSi₂(111)", "rev-vdW-DF2": -0.63, "r²SCAN+rVV10": -0.72, "optB88-vdW": -0.51, "RPBE": -0.64}, {"member": "δ-Ni₂Si(100)", "note": "Ni(CH2CCH2)(Cp)* has a ring that lies on the slab, and holds its Ni by only one carbon, so it's well on the way to splitting.", "rev-vdW-DF2": -0.1, "r²SCAN+rVV10": -0.08, "optB88-vdW": -0.15, "RPBE": -0.29}], "agreement": {"margin": 0.05, "all methods but RPBE": {"on_each_member's_sign": {"agree": 2, "disagree": 0}, "on_each_pair's_order": {"agree": 1, "disagree": 0}}, "all methods": {"on_each_member's_sign": {"agree": 2, "disagree": 0}, "on_each_pair's_order": {"agree": 1, "disagree": 0}}, "r²SCAN+rVV10 against rev-vdW-DF2": {"on_each_member's_sign": {"agree": 2, "disagree": 0}, "on_each_pair's_order": {"agree": 1, "disagree": 0}, "mean_difference": -0.035, "mean_absolute_difference_as_percent_of_the_mean_size": 15.1, "mean_absolute_difference_in_changes_between_members_as_percent_of_their_mean_size": 20.8}, "optB88-vdW against rev-vdW-DF2": {"on_each_member's_sign": {"agree": 2, "disagree": 0}, "on_each_pair's_order": {"agree": 1, "disagree": 0}, "mean_difference": 0.035, "mean_absolute_difference_as_percent_of_the_mean_size": 23.3, "mean_absolute_difference_in_changes_between_members_as_percent_of_their_mean_size": 32.1}, "RPBE against rev-vdW-DF2": {"on_each_member's_sign": {"agree": 2, "disagree": 0}, "on_each_pair's_order": {"agree": 1, "disagree": 0}, "mean_difference": -0.1, "mean_absolute_difference_as_percent_of_the_mean_size": 27.4, "mean_absolute_difference_in_changes_between_members_as_percent_of_their_mean_size": 34.0}}}, {"quantity": "the barrier, as the rise from the reactants to the highest of them, the top and the products, in eV", "methods_and_checks": ["Plane-wave PAW DFT. rev-vdW-DF2 made the structures and vibrations, from starts that learned potentials proposed, and r²SCAN+rVV10, optB88-vdW and RPBE are single points on those structures. optB88-vdW is close kin to rev-vdW-DF2, so their agreement shows little, and RPBE has no dispersion, so it binds large fragments too weakly. A star marks what is adsorbed. Each fragment is alone in its cell on a clean face, where a film that grows is crowded and rough. Energies are electronic, with no zero-point energy unless they say so. Against 15 barriers of small molecules on Ru, Rh, Ir and NiAl, derived from measurements (three are those of functionals that match molecular beams, one of them RPBE), the mean absolute error was 0.41 eV (46% of the mean size) in rev-vdW-DF2, 0.50 (55%) in r²SCAN+rVV10, 0.35 (39%) in optB88-vdW and 0.16 (18%) in RPBE. On average rev-vdW-DF2 put the 7 from the gas 0.56 eV (77%) too low, the 5 splittings on the surface 0.29 eV (31%) too low and the 3 recombinations 0.28 eV (22%) too high. In rev-vdW-DF2, 29 differences between them of over 0.2 eV (0.87 on average) were 58% off, and 86% had the right sign. So rev-vdW-DF2 missed our pass mark (0.2 eV and 25%, with differences under 50% off and 85% right in sign). RPBE met it. Trends between faces are barely tested. No measured case had a halogen, a precursor or a large ligand, or was on Mo or a silicide. In all 26 whole reactions that were checked against tabulated enthalpies (of metal halides, carbonyls and RuO₄), all four methods put the way from the gaseous precursor to the film too far uphill, by a mean 1.6 to 1.9 eV a molecule (47% to 57% of the mean size). Their spread doesn't show this error, and how it's shared among the steps is unknown."], "members": [{"member": "NiSi₂(111)", "rev-vdW-DF2": 0.58, "r²SCAN+rVV10": 0.61, "optB88-vdW": 0.6, "RPBE": 0.66}, {"member": "δ-Ni₂Si(100)", "note": "Ni(CH2CCH2)(Cp)* has a ring that lies on the slab, and holds its Ni by only one carbon, so it's well on the way to splitting.", "rev-vdW-DF2": 0.31, "r²SCAN+rVV10": 0.28, "optB88-vdW": 0.36, "RPBE": 0.32}], "agreement": {"margin": 0.05, "all methods but RPBE": {"on_each_member's_sign": {"agree": 2, "disagree": 0}, "on_each_pair's_order": {"agree": 1, "disagree": 0}}, "all methods": {"on_each_member's_sign": {"agree": 2, "disagree": 0}, "on_each_pair's_order": {"agree": 1, "disagree": 0}}, "r²SCAN+rVV10 against rev-vdW-DF2": {"on_each_member's_sign": {"agree": 2, "disagree": 0}, "on_each_pair's_order": {"agree": 1, "disagree": 0}, "mean_difference": 0.0, "mean_absolute_difference_as_percent_of_the_mean_size": 6.7, "mean_absolute_difference_in_changes_between_members_as_percent_of_their_mean_size": 22.2}, "optB88-vdW against rev-vdW-DF2": {"on_each_member's_sign": {"agree": 2, "disagree": 0}, "on_each_pair's_order": {"agree": 1, "disagree": 0}, "mean_difference": 0.035, "mean_absolute_difference_as_percent_of_the_mean_size": 7.9, "mean_absolute_difference_in_changes_between_members_as_percent_of_their_mean_size": 11.1}, "RPBE against rev-vdW-DF2": {"on_each_member's_sign": {"agree": 2, "disagree": 0}, "on_each_pair's_order": {"agree": 1, "disagree": 0}, "mean_difference": 0.045, "mean_absolute_difference_as_percent_of_the_mean_size": 10.1, "mean_absolute_difference_in_changes_between_members_as_percent_of_their_mean_size": 25.9}}}]}